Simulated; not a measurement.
{"formula": "Cu3NbTe4", "space_group": "P-43m", "property": "point defect", "of": {"defect": "Cu vacancy"}, "method": {"name": "r²SCAN+rVV10 supercell at one k-point, searched from several starting structures in PBEsol, corrected for its size, and set against HSE06's band edges", "program": "VASP 6.6.1, with our DFT code for the band edges and the permittivity, and pydefect 0.10.1 for the correction", "known_error": "This sort of defect wasn't checked systematically, but donors' levels deeper than 0.1 eV were 0.4 eV from measured ones on average, and anion vacancies' 0.6 eV; formation energies were 0.5 eV off for Schottky and Frenkel pairs, nearly all in halides, and a like calculation of neutral oxygen vacancies was 0.8 eV off."}, "notes": ["Charges from +1 to −1 were calculated, in a supercell of 48 atoms whose images lie 10.2 Å apart. There, at one mean-value k-point, away from Γ, VASP relaxed six defect structures with PBEsol, and then, with r²SCAN+rVV10, the best at each charge that the defect held. A relaxation stops, often at its first step in the second functional, once it is predicted to gain under 4 meV more in the first or 8 meV in the second, and that gain is counted. One that runs out of steps may have up to 50 meV left. The size correction (after Kumagai and Oba) uses a static permittivity of 9.8.", "The remaining notes are on the crystal's structure and ground state.", "r²SCAN+rVV10 puts Cu's and Ag's filled d levels too high, so such a compound's gap is typically 0.6 to 1.1 eV too narrow, and can close."], "caution": "Some of these results are doubtful; see the notes after them.", "values": {"host_band_gap_eV": 1.52, "stable_charges": [0, -1], "transition_levels": [{"charges": "0/-1", "above_valence_band_eV": 0.09, "below_conduction_band_eV": 1.43, "kind": "shallow acceptor"}], "formation_energy_with_fermi_level_at_valence_band_top_eV": {"0": 1.19, "-1": 1.27}, "formation_energy_with_fermi_level_in_mid_gap_eV": 0.51, "growth_for_these_energies": {"favours_the_defect": "most", "chemical_potentials_from_elements_at_0_K_eV": {"Cu": -0.23}, "in_equilibrium_with": ["solid NbTe₄ from the Materials Project"]}, "opposite_growth": {"chemical_potentials_from_elements_at_0_K_eV": {"Cu": 0.0}, "in_equilibrium_with": ["elemental Cu"], "adds_to_formation_energy_eV": 0.23}}, "structure": {"cell": {"a": 5.906}, "sites": [["Cu", "3c", 0, 0.5, 0.5], ["Nb", "1b", 0.5, 0.5, 0.5], ["Te", "4e", 0.2408, 0.2408, 0.2408]], "relaxed_in": "r²SCAN+rVV10", "starting_structure": "a calculated one from the Materials Project"}, "ground_state": {"method": "r²SCAN+rVV10", "program": "our DFT code", "energy_above_hull_meV_per_atom": 0, "magnetic_order": "none"}, "notes_on_the_results": {"notes": ["Aligned by the mean electrostatic potential, HSE06's valence-band top lies 0.34 eV below r²SCAN+rVV10's, and its conduction-band bottom 0.11 eV above r²SCAN+rVV10's, whose gap is 1.07 eV with the supercell's settings. These values leave out spin–orbit coupling, which narrows the ground state's gap by 0.08 eV. Unless it is said below, a deep level stays put while those edges move, so its depth changes by that edge's shift.", "The level (0/−1) is shallow: no deeper state of its hole was found by a search that began in PBEsol, and a hydrogen-like model with a calculated band mass of 0.6 free-electron masses binds it by roughly 0.086 eV.", "At a charge of −1, its 4 nearest Te (at first 2.59 Å away) move about 0.05 Å inwards, and its 2 nearest Nb (at first 2.95 Å away) move by under 0.05 Å on average.", "With the Fermi level at the valence-band top, the formation energy is 1.37 eV at a charge of +1. By these runs that charge is never stable, and in a larger cell the defect may not keep it.", "With the Fermi level less than 0.25 eV below the conduction-band bottom its energy is below zero, so it would form until it had pushed the Fermi level back."]}, "run_times": {"this_property": ["Our DFT code, r²SCAN single point, 2 runs (8 atoms): 13 s (256 k-points) and 15 s (54 k-points) on 4 vCPUs.", "Our DFT code, r²SCAN single point with band energies, 3 runs (8 atoms): from 7 s (54 k-points, bands at 19 k-points) to 11 s (5×5×5 k-mesh, bands at 4 k-points) on 4 vCPUs (Intel Xeon), summing to 26 s.", "Our DFT code, HSE06 single point with band energies (8 atoms, 5×5×5 k-mesh, bands at 5 k-points): 77 s on 16 vCPUs (AMD EPYC).", "Our DFT code, r²SCAN DFPT Γ-point phonons, permittivity and Born charges with their ground state (8 atoms, 5×5×5 k-mesh, further k-points of its own for the field's response): 90 s on 16 vCPUs (AMD EPYC).", "pydefect, finite-size charge corrections, 7 runs: 2 to 3 s each on 4 vCPUs (AMD EPYC), summing to 16 s.", "Its runs, timed or not, include those on the perfect crystal, and any on an element, but not those behind its hull of competing phases."]}}